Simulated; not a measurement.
{"formula": "Sr2RhO4", "space_group": "I4_1/acd", "property": "Bader charges", "method": {"name": "r²SCAN, with Bader's analysis of the density", "program": "our DFT code", "known_error": "In our tests on over 100 crystals, our DFT code's and VASP's mean charges of an element differed by 0.01 e in the median, and by about 0.3 e at most, in perchlorates, where our DFT code's match a calculation with all the electrons."}, "notes": ["Sites are numbered by element in the order of the structure's list, and are given only where an element's atoms differ by 0.05 e or more.", "A Bader charge is not an oxidation state: in a salt it's usually smaller, and in an alloy it also counts how the atoms share the space.", "Our own script averages the atoms' charges, and gives any maximum of the density on a bond between two like atoms of a non-metal or metalloid to those atoms.", "Electrons between the atoms, as in an electride, count as an atom's unless the density has a maximum there.", "The remaining notes are on the crystal's structure and ground state.", "Without a U, r²SCAN can turn an insulating oxide or halide with moments into a metal.", "r²SCAN can give a metal moments that are too large, or that the real one lacks, and can choose the wrong order."], "caution": "The crystal's structure or ground state is in some doubt; see the notes after the results.", "values": {"mean_charges_e": {"Sr": 1.6, "Rh": 1.59, "O": -1.2}, "charges_of_unlike_sites_e": {"O1": -1.31, "O2": -1.08}, "mean_basin_volumes_Å3": {"Sr": 16.3, "Rh": 10.5, "O": 13.2}}, "structure": {"origin_choice": 2, "cell": {"a": 5.447, "c": 25.846}, "sites": [["Sr", "16d", 0, 0.25, 0.0508], ["Rh", "8a", 0, 0.25, 0.375], ["O", "16d", 0, 0.25, 0.2953], ["O", "16f", 0.2001, 0.4501, 0.125]], "relaxed_in": "r²SCAN", "starting_structure": "a calculated one from the Materials Project"}, "ground_state": {"method": "r²SCAN", "program": "our DFT code", "energy_above_hull_meV_per_atom": 0, "magnetic_order": "ferromagnetic", "kind_of_order_is_decided_in_this_method": false}, "notes_on_the_results": {"notes": ["The remaining notes are on the crystal's structure and ground state.", "The crystal's relaxation began in space group C2/c with 28 atoms in the primitive cell, and ended within 0.03 Å of the higher symmetry of space group I4_1/acd.", "The magnetic order is undecided, since the lowest states are too close to rank with confidence.", "The ground state leaves out spin–orbit coupling, which is strong on Rh, and can change or remove the moments, and with them the order and any gap."]}, "run_times": {"this_property": ["Our DFT code, r²SCAN single point with Bader charges (28 atoms, 324 k-points, spin-polarised): 2.0 min on 16 vCPUs (AMD EPYC)."]}}